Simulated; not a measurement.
{"formula": "Ca5LaMg6", "space_group": "Immm", "property": "Bader charges", "method": {"name": "r²SCAN, with Bader's analysis of the density", "program": "our DFT code", "known_error": "In our tests on over 100 crystals, our DFT code's and VASP's mean charges of an element differed by 0.01 e in the median, and by about 0.3 e at most, in perchlorates, where our DFT code's match a calculation with all the electrons."}, "notes": ["Sites are numbered by element in the order of the structure's list, and are given only where an element's atoms differ by 0.05 e or more.", "A Bader charge is not an oxidation state: in a salt it's usually smaller, and in an alloy it also counts how the atoms share the space.", "Our own script averages the atoms' charges, and gives any maximum of the density on a bond between two like atoms of a non-metal or metalloid to those atoms.", "Electrons between the atoms, as in an electride, count as an atom's unless the density has a maximum there."], "structure": {"cell": {"a": 5.633, "b": 7.909, "c": 16.946}, "sites": [["Ca", "2a", 0, 0, 0], ["Ca", "4i", 0, 0, 0.3345], ["Ca", "4j", 0.5, 0, 0.1657], ["La", "2d", 0.5, 0, 0.5], ["Mg", "4h", 0, 0.2491, 0.5], ["Mg", "8l", 0, 0.2521, 0.1674]], "relaxed_in": "r²SCAN", "starting_structure": "a calculated one from the Alexandria database"}, "values": {"mean_charges_e": {"Ca": 1.21, "La": 0.55, "Mg": -1.1}, "charges_of_unlike_sites_e": {"Mg1": -1.04, "Mg2": -1.13}, "mean_basin_volumes_Å3": {"Ca": 18.3, "La": 35.3, "Mg": 41.8}}, "ground_state": {"method": "r²SCAN", "program": "our DFT code", "energy_above_hull_meV_per_atom": 18, "magnetic_order": "none"}, "run_times": {"this_property": ["Our DFT code, r²SCAN single point with Bader charges (12 atoms, 243 k-points): 10 s on 16 vCPUs (AMD EPYC)."]}}